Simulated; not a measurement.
{"formula": "ZrAg2", "space_group": "P6/mmm", "property": "electric field gradients and quadrupole couplings", "method": {"name": "r²SCAN", "program": "dft", "known_error": "In our tests on 74 crystals, 83 quadrupole couplings of various elements lay typically 10% from the measured ones, and within 25% four times in five, though small ones can be far off."}, "notes": ["The gradients are for atoms at rest. Vzz is the tensor's principal value of largest size. A coupling is the size of eQVzz/h, for the isotope's tabulated quadrupole moment Q (Stone, IAEA, INDC(NDS)-0833, 2021)."], "caution": "Some of these results are doubtful; see the notes after them.", "structure": {"cell": {"a": 4.761, "c": 2.844}, "sites": [["Zr", "1a", 0, 0, 0], ["Ag", "2d", "1/3", "2/3", 0.5]], "relaxed_in": "r²SCAN", "starting_structure": "a calculated one from the Alexandria database"}, "values": {"sites": {"Zr": {"Vzz_1e21_V_per_m2": 5.73, "asymmetry": 0.0, "Vzz_axis": "along c (towards a neighbouring Zr)", "isotope": "91Zr", "quadrupole_coupling_size_MHz": 24.4, "highest_NQR_line_MHz": 7.31}, "Ag": {"Vzz_1e21_V_per_m2": 7.69, "asymmetry": 0.0}}}, "ground_state": {"method": "r²SCAN", "program": "dft", "energy_above_hull_meV_per_atom": 20, "magnetic_order": "none"}, "notes_on_the_results": {"notes": ["At Ag, a coarser mesh of k-points may change the gradient by up to a quarter, or by 0.04 × 10²¹ V/m² where it is small."]}, "run_times": {"this_property": ["r²SCAN single point with electric field gradients (3 atoms, 22,464 k-points): 11 s on 16 vCPUs (AMD EPYC).", "r²SCAN single point with electric field gradients (3 atoms, 8,381 k-points): 13 s on 4 vCPUs (AMD EPYC).", "Together these used 3.8 vCPU-minutes."]}}